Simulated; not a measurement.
{"formula": "Ca2Cu4In3", "space_group": "Cmce", "property": "relaxed structure and formation energy", "method": {"name": "r²SCAN", "program": "dft", "known_error": "On alloys and other crystals with few anions or none in our tests, it missed measured formation enthalpies by 0.05 eV per atom and volumes by 1.5% on average. Its competing phases and elements may have used any of our builds. Put on one zero, their energies agreed within 0.13 meV per atom in nine of ten, but about one magnetic run in fifty ended in another state."}, "notes": ["The hull is built from a list of measured and predicted phases of these elements, in the same method. Most of those were relaxed by a learned potential and then loosely by DFT, which in a few left the potential's cell as it was.", "In our tests the cohesive energies of 22 transition metals missed by 0.4 eV per atom on average, and a compound carries its elements' errors in proportion.", "The states at the Fermi level are averaged over about 0.1 eV.", "A label such as Cu1 counts that element's sites, in the structure's order.", "The formation energy is relative to fcc Ca, fcc Cu and tetragonal In.", "Our list of phases has no other structure of this formula, so none was compared."], "caution": "Some of these results are doubtful; see the notes after them.", "values": {"formation_energy_eV_per_atom": -0.22, "energy_above_hull_meV_per_atom": 115, "cohesive_energy_eV_per_atom": 3.21, "band_gap_eV": 0.0, "states_at_fermi_level_per_eV_per_atom": 0.4, "unenhanced_sommerfeld_coefficient_mJ_per_K2_per_mol_of_atoms": 0.93, "density_g_per_cm3": 6.37, "volume_Å3_per_atom": 19.66, "magnetic_order": "none", "dimensions_of_bonding": 3, "is_polar": false, "nearest_neighbours_Å": {"Cu–Cu": 2.62, "Cu–In": 2.65, "Ca–Cu": 2.88}, "neighbours": {"Ca": "7 Cu at 2.88 to 3.52 Å, 5 In (2 at 3.24, 1 at 3.30 and 2 at 3.48 Å) and 3 Ca (1 at 3.58 and 2 at 3.69 Å)", "Cu1": "4 Cu (2 at 2.62 and 2 at 2.99 Å), 3 In (2 at 2.67 and 1 at 2.74 Å) and 4 Ca (2 at 2.88 and 2 at 3.52 Å)", "Cu2": "2 Cu at 2.62 Å, 5 In (1 at 2.65, 2 at 2.69 and 2 at 2.88 Å) and 3 Ca (1 at 3.06 and 2 at 3.23 Å)", "In1": "6 Cu (2 at 2.65 and 4 at 2.67 Å) and 6 Ca (2 at 3.30 and 4 at 3.48 Å) [icosahedron]", "In2": "5 Cu (2 at 2.69, 1 at 2.74 and 2 at 2.88 Å), 2 In at 2.99 Å and 2 Ca at 3.24 Å"}, "lowest_mixture_of_other_formulas": [{"formula": "CaIn2", "space_group": "P6_3/mmc", "share_of_atoms": 0.5, "formation_energy_eV_per_atom": -0.594, "structure_is_from": "the Materials Project"}, {"formula": "CaCu5", "space_group": "P6/mmm", "share_of_atoms": 0.333, "formation_energy_eV_per_atom": -0.115, "structure_is_from": "the Materials Project"}, {"formula": "Cu", "share_of_atoms": 0.167}], "energy_above_that_mixture_meV_per_atom": 115}, "structure": {"cell": {"a": 5.972, "b": 16.802, "c": 7.055}, "sites": [["Ca", "8f", 0, 0.0986, 0.4039], ["Cu", "8e", 0.25, 0.42, 0.25], ["Cu", "8f", 0, 0.1575, -0.0071], ["In", "4a", 0, 0, 0], ["In", "8e", 0.25, 0.2568, 0.25]], "relaxed_in": "r²SCAN", "before_relaxation": {"source": "a guess, made by putting other elements into a known structure and scaling its cell", "space_group": "Cmce", "cell": {"a": 5.883, "b": 15.799, "c": 7.697}, "sites": [["Ca", "8f", 0, 0.1049, 0.4057], ["Cu", "8e", 0.25, 0.4406, 0.25], ["Cu", "8f", 0, 0.1824, 0.0288], ["In", "4a", 0, 0, 0], ["In", "8e", 0.25, 0.2718, 0.25]]}}, "notes_on_the_results": {"notes": ["DFT reaches this structure both by itself and after a learned potential has taken the relaxation's first steps. No distortion of lower symmetry was looked for, except any that an order of spins or orbitals brings, so the crystal may be unstable against one.", "The crystal's relaxation moved far from the starting structure.", "No lower state came from starting with parallel spins."]}, "run_times": {"relaxation_and_ground_state": ["The learned potential PET-MAD, first guess at the structure, which DFT may not use (18 atoms): 12 s on 4 vCPUs (AMD EPYC).", "r²SCAN single point, 3 runs (18 atoms): from 20 s (120 k-points, light settings) to 57 s (36 k-points, spin-polarised) on 4 vCPUs (Intel Xeon), summing to 2.1 min.", "r²SCAN single point, 3 runs (18 atoms): from 18 s (120 k-points, spin-polarised, light settings) to 31 s (240 k-points) on 16 vCPUs (Intel Xeon), summing to 72 s.", "r²SCAN relaxation, 3 runs (18 atoms): from 7 s (48 k-points, 2 steps) to 32 s (120 k-points, 5 steps) on 16 vCPUs, summing to 47 s.", "r²SCAN single point with band energies (18 atoms, 144 k-points, bands at 116 k-points): 32 s on 16 vCPUs (Intel Xeon).", "Together these used 49 vCPU-minutes."]}}